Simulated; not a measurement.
{"step": "Ni(CH2CHCH2)(Cp)* → Ni(cyclo[CCHCHCHCH])(CH2CHCH2)* + H*", "covered_by": "CH3CH(CH2)CH3*, 2 in the cell, or 2.1 a nm²", "abbreviations": {"CH3CH(CH2)CH3": "isobutyl, C4H9", "Cp": "cyclopentadienyl, C5H5"}, "face": "NiAl(110)", "about": "Part of a network of reactions for the thermal atomic layer deposition of NiAl on itself. The slab was cut from the crystal at rev-vdW-DF2's lattice (a = 2.881 Å), and is 6.2 Å thick, with its lowest 50% of atoms held and Al and Ni outermost. In rev-vdW-DF2 it had the lowest surface energy of 8 endings of 5 low-index faces that aren't polar, each in its smallest cell, at chemical potentials midway between those of the film's equilibria with its two neighbouring solids. In rev-vdW-DF2's tests of this slab with Cl, CO and an adatom, a finer k-mesh than the energies' moved an energy of adsorption by up to 0.02 eV (1.2%), a wider cell (where the site was the same) by 0.01 eV (1.1%), and more held layers by 0.04 eV (2.9%), where the percentages are of those energies' mean size.", "method": "Plane-wave PAW DFT in our DFT code. rev-vdW-DF2 made the structures and vibrations, from starts that learned potentials proposed, and r²SCAN+rVV10, optB88-vdW and RPBE are single points on those structures. optB88-vdW is close kin to rev-vdW-DF2, so their agreement shows little. RPBE has no dispersion, so it binds large fragments too weakly, to the slab and to each other. A star marks what is adsorbed. Energies are electronic, with no zero-point energy unless they say so. PET-MAD ran with D3 dispersion. The slab is Al32Ni32, with its lowest 32 atoms held, in a cell of 0.94 nm² by 25 Å, with a dipole correction. Its k-mesh is 2×2 shifted for structures and 3×3 for energies, which are extrapolated from a Gaussian smearing of 0.2 eV. Each energy had a search for lower electronic states. rev-vdW-DF2's also tested for a magnet, and the other methods have spin only where it found one. In a bond or a structure the slab's atoms are marked (s) and the layer's (l), and z is from the slab's highest atom under the layer alone. Atoms count as bonded within 1.22 times the sum of their covalent radii plus 0.1 Å, and hollows of different stacking aren't told apart. Wavenumbers are with the slab held still, so by the reduced mass the stretch of a bond to one of its atoms is too low, by up to about half where that atom is much the lighter. The layer is held still too, so the stretch of a heavy atom's bond to one of its light atoms can be several times too low. The layer's copies are spectators, and whatever the equation names is added to them. Every structure has that same count, which stay whole on the slab but are arranged anew, and its energy is taken against the layer alone, as its own search arranged it, which needn't be the lowest way. What is added can squeeze the spectators into the rest of a small cell, which can cost more than on a wide face at this coverage. Only a metal atom that is added, bare or in a complex, may bond to spectators, and not if one of its ligands is their like. Any other bond to one counts as another species, and so as another step. Whether such a layer would form, or last at a process's temperature, isn't tested here. Each reactant and product is at its lowest found, in a cell of its own with the whole layer. But Ni(CH2CHCH2)(Cp)* was sought by landing the free molecule, so a lower form may lie behind a barrier. A path may pass through such a form, and the values still count from the given one.", "the_layer_alone_in_rev-vdW-DF2": {"copies_by_their_bonds": {"C to 1 Al": 2}}, "search": "The learned potential PET-MAD began 18 scans and 40 guesses with the bonds half made, tried tops in 64 further arrangements of the spectators, and refined the lowest. DFT tried 3 of its lowest paths, and a lower one may exist. Moves between sites, of the spectators too, are taken to be faster than the step.", "known_errors": ["Against 15 barriers of small molecules on Ru, Rh, Ir and NiAl, derived from measurements (three are those of functionals that match molecular beams, one of them RPBE), the mean absolute error was 0.41 eV (46% of the mean size) in rev-vdW-DF2, 0.50 (55%) in r²SCAN+rVV10, 0.35 (39%) in optB88-vdW and 0.16 (18%) in RPBE. On average rev-vdW-DF2 put the 7 from the gas 0.56 eV (77%) too low, the 5 splittings on the surface 0.29 eV (31%) too low and the 3 recombinations 0.28 eV (22%) too high. In rev-vdW-DF2, 29 differences between them of over 0.2 eV (0.87 on average) were 58% off, and 86% had the right sign. So rev-vdW-DF2 missed our pass mark (0.2 eV and 25%, with differences under 50% off and 85% right in sign). RPBE met it. Trends between faces are barely tested. No measured case had a halogen, a precursor or a large ligand, or was on Mo or a silicide.", "In all 26 whole reactions that were checked against tabulated enthalpies (of metal halides, carbonyls and RuO₄), all four methods put the way from the gaseous precursor to the film too far uphill, by a mean 1.6 to 1.9 eV a molecule (47% to 57% of the mean size). Their spread doesn't show this error, and how it's shared among the steps is unknown.", "That check is of clean faces. Among spectators only two values were checked, water's binding among O on Ru and CO's barrier to burning among O on Rh (with 0.44 of a layer, against the measured 0.5), and the mean absolute error was 0.18 eV (20% of the mean size) in rev-vdW-DF2, 0.33 (37%) in r²SCAN+rVV10, 0.18 (21%) in optB88-vdW and 0.27 (30%) in RPBE. These are too few for a pass.", "A lower arrangement may exist. A fragment that is no step's reactant has seldom had such a start.", "Of 161 random states and tops on covered faces, a search twice as long from another seed found one lower by over 0.1 eV for 29 (18%), by 1.12 eV at most, and only a higher one for 25. It found one for 1 of the 2 that had none.", "In 14 random cases with no spin in the narrower cells, VASP's r²SCAN+rVV10 gave the saddles' heights over their two ends within 0.008 eV of this program's on average (1.0% of their mean size), and 0.04 eV at worst."], "outcome": "The top is a saddle that was converged on DFT's forces, with a negative curvature along its mode. DFT relaxations from its two sides gave the structures before and after it. Those could stop at 0.05 eV/Å, so either may be a shelf and no true minimum.", "top_above_the_reactants_eV": {"covered": {"rev-vdW-DF2": 1.01, "r²SCAN+rVV10": 0.9, "optB88-vdW": 1.13, "RPBE": 1.46, "range": "0.56 eV, 50% of their mean size (0.23 eV without RPBE)"}, "clean": {"rev-vdW-DF2": 0.79, "r²SCAN+rVV10": 0.69, "optB88-vdW": 0.89, "RPBE": 1.32}}, "top_above_the_free_molecule_eV": {"covered": {"rev-vdW-DF2": 0.3, "r²SCAN+rVV10": 0.06, "optB88-vdW": 0.25, "RPBE": 2.12, "range": "2.06 eV, 302% of their mean size (0.24 eV without RPBE)", "signs": "agree"}, "clean": {"rev-vdW-DF2": 0.19, "r²SCAN+rVV10": 0.02, "optB88-vdW": 0.2, "RPBE": 1.5}}, "rise_of_the_top_from_the_clean_face_eV": {"rev-vdW-DF2": 0.11, "r²SCAN+rVV10": 0.04, "optB88-vdW": 0.05, "RPBE": 0.62, "range": "0.58 eV, 283% of their mean size (0.07 eV without RPBE)", "signs": "agree"}, "rates": {"about": "By transition-state theory, at kT/h over the highest in free energy of the top and the two sides, with no tunnelling, diffusion or count of equivalent paths. Where two fragments meet, a constant is per site, and is to be multiplied by both coverages. The adsorbate's atoms vibrate harmonically on a rigid slab, with imaginary modes and those under 50 cm⁻¹ raised to that, which understates the entropy of what is loosely bound. They leave out the layer's own vibrations and the entropy of its arrangements. The products apart have no energy here, so no rise to them is counted.", "°C": [200, 300, 400], "forward": {"rev-vdW-DF2_zero_point_change_to_the_top_eV": -0.19, "rev-vdW-DF2_prefactor_over_the_top_at_300_°C_per_s": "2.0e+12", "log10_rate_constant_per_s": {"rev-vdW-DF2": [3.5, 5.1, 6.2], "r²SCAN+rVV10": [4.6, 6.0, 7.0], "optB88-vdW": [2.2, 4.0, 5.3], "RPBE": [-1.3, 1.1, 2.8], "range": [5.9, 4.9, 4.2], "range_without_RPBE": [2.4, 2.0, 1.7]}}, "from_the_gas": {"about": "Of an ideal gas that is trapped at every collision, and then either leaves or takes this step, on 15 sites a nm². It assumes a free way to where the path begins, which may be a ready hole in the layer, so the real chance may be orders of magnitude lower.", "collisions_per_site_and_s_at_10_Pa": [6300.0, 5700.0, 5300.0], "log10_chance_per_collision_if_the_way_in_is_free": {"rev-vdW-DF2": [-6.6, -6.2, -5.8], "r²SCAN+rVV10": [-4.2, -4.1, -4.1], "optB88-vdW": [-6.1, -5.7, -5.4], "RPBE": [-26.0, -22.2, -19.4], "range": [21.8, 18.1, 15.3], "range_without_RPBE": [2.4, 2.1, 1.7]}}}, "in_rev-vdW-DF2": {"apart": {"Ni(CH2CHCH2)(Cp)*": "it lies clear of the slab"}, "along_the_path": {"before": {"eV_against_the_top_on_the_structures_mesh": -0.94, "parting_C18–H19_Å": 1.09, "bonded": "it lies clear of the slab"}, "top": {"eV_against_the_top_on_the_structures_mesh": 0.0, "parting_C18–H19_Å": 1.61, "bonded": "C to 1 Ni; H to 1 Ni"}, "after": {"eV_against_the_top_on_the_structures_mesh": -0.61, "parting_C18–H19_Å": 2.82, "bonded": "C to 1 Al and 1 Ni; H to 1 Al and 2 Ni"}}, "at_the_top": {"bonds_to_the_slab_Å": {"C18–Ni(s)": [1.99], "H19–Ni(s)": [1.58]}, "own_bonds_Å": {"Ni1–C2": 2.0, "Ni1–C5": 1.93, "C2–C5": 1.42, "Ni1–C7": 2.0, "C5–C7": 1.42, "Ni1–C10": 2.11, "Ni1–C12": 2.05, "C10–C12": 1.45, "Ni1–C14": 2.08, "C12–C14": 1.42, "Ni1–C16": 2.06, "C14–C16": 1.44, "Ni1–C18": 2.22, "C10–C18": 1.43, "C16–C18": 1.45}, "bader_charge_e": -0.3, "bader_charges_e": {"Ni1": 0.56, "C2": -0.14, "C5": -0.09, "C7": -0.13, "C10": -0.13, "C12": -0.11, "C14": -0.1, "C16": -0.14, "C18": -0.25}, "work_function_eV": {"the_layer_alone": 4.45, "with_it": 3.71}, "wavenumbers_cm-1": "955i 42 50 58 66 78 131 145 192 197 299 323 347 370 414 451 462 566 568 584 706 744 760 788 816 822 843 866 893 897 900 941 994 1003 1008 1035 1100 1166 1181 1199 1265 1299 1344 1370 1397 1430 1447 1465 2995 3005 3014 3076 3094 3096 3099 3124 3143", "to_the_nearest_spectators_Å": ["H11–H(l) 2.24", "H17–H(l) 2.44"], "structure_Å": "Ni1 0.00 0.00 3.49; C2 -1.96 -0.34 3.57; H3 -2.60 0.02 2.75; H4 -2.28 -0.04 4.57; C5 -1.19 -1.51 3.38; H6 -1.19 -2.03 2.41; C7 -0.20 -1.79 4.36; H8 -0.40 -1.59 5.42; H9 0.55 -2.56 4.16; C10 1.93 0.33 2.68; H11 2.61 -0.45 2.35; C12 1.81 0.80 4.04; H13 2.40 0.44 4.88; C14 0.82 1.82 4.08; H15 0.50 2.39 4.94; C16 0.28 1.91 2.75; H17 -0.53 2.57 2.46; C18 1.04 1.07 1.84; H19 0.20 0.12 0.85; Ni(s) 0.93 1.11 -0.15; H(l) 4.11 -2.00 1.77; H(l) -2.69 3.21 1.52"}}, "notes": ["In RPBE the reactant lies above the free molecule at this structure, so barriers and rates from that state mean little there."], "run_times": ["a search for a fragment's layers with the learned potential PET-MAD (168 atoms): 4,151 s on 16 vCPUs (AMD EPYC).", "anneals by molecular dynamics, and relaxations with a learned potential, and not DFT (90 atoms): 114 s on one shared H100.", "relaxations with a learned potential, and not DFT (90 atoms): 2 s on one shared H100.", "rev-vdW-DF2 relaxation of a slab in our DFT code, 5 runs (90 atoms): 63 to 186 s each on 16 vCPUs (AMD EPYC).", "rev-vdW-DF2 single point on a slab in our DFT code, with a search for lower electronic states, 3 runs (90 to 109 atoms): 18 to 182 s each on 16 vCPUs (AMD EPYC).", "a search for a fragment's poses with the learned potential PET-MAD (83 atoms): 592 s on 16 vCPUs (AMD EPYC).", "a search for a step's saddles with the learned potential PET-MAD, 2 runs (83 to 109 atoms): 913 to 1,700 s each on 16 vCPUs (AMD EPYC, Intel Xeon).", "a search for a fragment's poses among spectators with the learned potential PET-MAD (109 atoms): 585 s on 16 vCPUs (AMD EPYC).", "rev-vdW-DF2 search for a saddle and its ends in our DFT code, with the learned potential PET-MAD choosing the steps (109 atoms): 1,229 s on 16 vCPUs (Intel Xeon).", "r²SCAN+rVV10 single point on a slab in our DFT code, with a search for lower electronic states, 2 runs (90 to 109 atoms): 124 to 168 s each on 16 vCPUs (AMD EPYC, Intel Xeon).", "optB88-vdW single point on a slab in our DFT code, with a search for lower electronic states, 2 runs (90 to 109 atoms): 55 to 92 s each on 16 vCPUs (AMD EPYC, Intel Xeon).", "RPBE single point on a slab in our DFT code, with a search for lower electronic states, 2 runs (90 to 109 atoms): 23 to 25 s each on 16 vCPUs (AMD EPYC).", "rev-vdW-DF2 force constants of an adsorbate by finite differences in our DFT code, 4 runs (109 atoms): 287 to 548 s each on 16 vCPUs (AMD EPYC, Intel Xeon)."]}